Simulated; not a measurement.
{"formula": "Ca4Ag2O", "space_group": "I4/mmm", "property": "optical response and colour of a metal", "method": {"name": "r²SCAN", "program": "dft", "known_error": "In our tests on 21 metals, its reflectance near 633 nm missed the measured one by 4 percentage points in the median, but by 19 to 28 in copper, TiN and AuAl₂, and in an earlier test by 38 in VN."}, "notes": ["The spectrum is that of independent particles, without local fields or spin–orbit coupling. The free electrons' damping isn't calculated, but taken as 0.1 eV. The transitions between bands are smeared by 0.1 eV, and their lifetimes, which would smooth peaks and dips, are left out.", "A reflectance is a flat surface's at normal incidence, and the colour is that of its mirror reflection in daylight. They and ε are means over polarisations. The film is free-standing and has that mean ε, and the sunlight is AM1.5G. The sphere is far smaller than the wavelength, and a value for a range is a mean over photon energy. The dip is the lowest clear local minimum from 390 to 750 nm, and its place is only rough.", "r²SCAN puts the filled d bands of Ag too high, so any transitions from them begin too low, in a true metal by some tenths of an eV.", "The lowest plasmon is taken as the first energy at which ε₁ rises through zero with an ε₂ under 2, or under 5 if that zero is sharp. The strongest peak of energy loss can lie far higher."], "structure": {"cell": {"a": 4.652, "c": 15.841}, "sites": [["Ca", "4c", 0, 0.5, 0], ["Ca", "4e", 0, 0, 0.1712], ["Ag", "4e", 0, 0, 0.3626], ["O", "2a", 0, 0, 0]], "relaxed_in": "r²SCAN", "starting_structure": "a calculated one from the Alexandria database"}, "values": {"unscreened_plasma_energy_of_free_electrons_eV": 3.1, "least_unscreened_plasma_energy_over_polarisations_eV": 1.51, "polarisation_of_plasmon_and_onset": "across c", "lowest_plasmon_eV": 2.78, "interband_onset_eV": null, "width_of_clear_window_above_plasmon_eV": 0.0, "reflectance_percent": {"450 nm": 24, "550 nm": 65, "633 nm": 64, "650 nm": 65}, "permittivity_at_633_nm": {"ε1": -7.2, "ε2": 7.2}, "dip_in_reflectance": {"wavelength_nm": 440, "reflectance_percent": 15}, "interband_ε2": {"0.5 eV": 32, "0.75 eV": 26, "1 eV": 29, "1.25 eV": 28, "1.5 eV": 14, "2 eV": 6.7, "3 eV": 3.6, "5 eV": 2.7}, "plasmonic_quality_−ε1/ε2_at_633_nm": 1.0, "colour_CIELAB": {"L*": 84, "a*": -18, "b*": 32, "C*": 36}, "sunlight_absorbed_by_an_opaque_piece_percent": 39, "daylight_through_a_10_nm_film_percent": 57, "width_of_hyperbolic_range_eV": 0.0, "absorption_of_a_small_sphere_in_water_um2_per_um3": {"400 to 700 nm": 48, "700 to 1350 nm": 7.1}, "mean_interband_ε2_from_800_to_2500_nm": 26}, "ground_state": {"method": "r²SCAN", "program": "dft", "energy_above_hull_meV_per_atom": 97, "magnetic_order": "none"}, "notes_on_the_results": {"notes": ["The free electrons' plasma energy is 3.10 eV (3.6 across c and 1.5 along c). The plasmon is given for light polarised across c, where the crystal conducts best. With the transitions between bands, the lowest plasmon lies at 2.78 eV, where that polarisation's ε₁ rises through zero and ε₂, with the free electrons' part, is 1.4. By axis, the lowest plasmons are: 2.78 eV across c and 2.76 eV (a zero at 0.25 eV is too damped) along c.", "Up to 8 eV, the mean ε₂ of the transitions between bands has local peaks of 4.7 at 3.4 eV and 4.0 at 5.6 eV. For light polarised across c, the ε₂ of the transitions between bands is already over 1 at 0.3 eV, the lowest energy that is looked at, so no onset is given. It is over 1 at the plasmon, so no clear window, in which it would stay under 1, opens there.", "At 633 nm, depending on the polarisation, it reflects 65% across c and 62% along c, a contrast of 4 points by the unrounded values.", "Between 0.5 and 5 eV, a small sphere of it in water absorbs with its most prominent peak at 2.51 eV, where its cross-section for each volume is 166 μm² per μm³ and ε is −3.5 + 1.3i for the polarisation that absorbs most. The sphere's plasmon needs ε₁ near −3.5 and a small ε₂.", "From 4.11 eV to 4.82 eV, ε₁ is negative for one polarisation and positive for another, and that is the widest of several such stretches. But to count as hyperbolic it has to be larger in size than ε₂ in both, and no such range is 0.05 eV wide. Within that stretch it comes nearest at 4.69 eV, where ε is 1.1 + 2.9i across c and −0.95 + 2.5i along c."]}, "run_times": {"this_property": ["r²SCAN single point with independent-particle optics (7 atoms, 400 k-points, 200-point k-mesh for the optics, 111 bands, k·p interpolation between the k-points): 26 s on 4 vCPUs (AMD EPYC)."]}}